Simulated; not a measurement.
{"material": "A free film of rutile (P4₂/mnm) TiO2 with (100) faces, 6 layers of cations thick, at its crystal's own lattice, bare", "series": ["A free film of TiO2, about 1.5 nm thick, at its crystal's own lattice, bare. What changes is the phase and its face.", "A free film of a compound in the phase rutile (P4₂/mnm) with (100) faces, 6 layers of cations thick, at its crystal's own lattice, bare. What changes is the compound.", "A free film of rutile (P4₂/mnm) TiO2 with (100) faces, at its crystal's own lattice, bare. What changes is the thickness.", "A free film of rutile (P4₂/mnm) TiO2 with (100) faces, 6 layers of cations thick, bare. What changes is the strain."], "method": "Plane-wave PAW DFT in VASP 6.6.1, with static nuclei and a 600 eV cutoff, on a neutral periodic film of Ti6O12 with 14 Å of vacuum and a dipole correction. It was cut from the crystal's r²SCAN+rVV10 structure (indexed on a cell of 4.584, 4.584 and 2.951 Å at 90.0°, 90.0° and 90.0°), with a face of 2.951 × 4.584 Å at 90.0°. Energies are on a 3×2 k-mesh that is shifted off Γ. Levels are on a 4×4 one with Γ, which can miss a band's edge, and so are HSE06's energies, as differences from r²SCAN+rVV10's. One-shot HSE06 is HSE06's energy and levels on r²SCAN+rVV10's orbitals, without self-consistency. There is no vibrational energy, substrate or electrode. The learned potential PET-MAD, with an electrostatic term of ours, relaxed 101 arrangements of a face on 1 cut between the layers of cations, with the inside held, and then 10 whole films. With its steps, r²SCAN+rVV10 relaxed 1 structure. No larger cell was searched, and no other phase unless the film fell into it. Every atom was free, with no symmetry. The other functionals' values are single points on that structure and on its crystal's. By our own marks, a film keeps its phase if at most a twentieth of its middle layers' bonds break, as few are new, and as vectors they lie within 0.35 Å of the crystal's on average. A bond that moves by over 1.2 Å counts as broken.", "known_errors": ["r²SCAN+rVV10's bare surface energies, as means over Wulff shapes, against 17 measured on oxides, nearly all by calorimetry on powders: 28% off on average (our mark is 25%), and 7 are too large in size; the changes between them are 79% off (mark 50%), and 37 of 49 go the right way. This missed our marks. The measurements disagree too: monoclinic ZrO2 has 3.45 J/m² by its heat of solution (Radha et al., 2009), and 1.93 by that of adsorbing water (Drazin and Castro, 2015).", "r²SCAN+rVV10's shifts of the outer atoms, against 18 from diffraction on TiO2, Al2O3, MgO and ZnO: 64% off on average (our mark is 40%), and 12 are too large in size; 16 of 18 have the right sign. This missed our marks.", "The crystals' ionisation energies in HSE06, one-shot or self-consistent, against 9 from photoemission on oxides and GaN: 7% off on average (our mark is 10%), and 3 are too large in size; the changes between them are 71% off (mark 50%), and 24 of 27 go the right way. This missed our marks.", "A search with twice the effort, from another seed, found a lower form, by over 0.02 J/m², in 0 of 40 bare films that keep their phase. The largest gain was 0.00 J/m², or 0% of their mean surface energy.", "The records give the forms so found, but a film with no such start may have missed as much.", "In PBEsol, Quantum ESPRESSO's energies for each area differ from VASP's by 1.1% on average, in 82 of our bare films.", "On average over the 83 of our bare TiO2 films that had both, one-shot HSE06 differs from self-consistent HSE06 by 1.2% in the energy for each area, -0.04 eV (-0.4%) in the ionisation energy and +0.40 eV (+10.1%) in the gap.", "All these functionals put the anatase, brookite and α-PbO₂-type crystals under rutile, but calorimetry has the first two 27 and 7 meV per cation over it (Ranade et al., 2002), so comparisons of TiO2's phases are biased against rutile."], "thickness_at_the_crystal's_density_nm": 1.38, "r²SCAN+rVV10_phase": "Of the 18 bonds that its middle has as cut, it has broken 0, and it has made 0 new. As vectors they lie 0.10 Å from the crystal's. The coordination there is 5.8. So it keeps its phase.", "energies": {"about": "The film's energy over that of its crystal, for the area of its two faces, so it's their mean.", "surface_energy_J_per_m2": {"r²SCAN+rVV10": 1.164, "r²SCAN": 0.92, "PBEsol": 0.813, "LDA": 1.073, "one-shot HSE06": 0.752, "HSE06": 0.764, "spread_as_percent_of_the_main_value": 35}, "the_compound's_usual_phase": "rutile (P4₂/mnm)", "the_film's_energy_over_that_phase's_crystal_meV_per_cation": {"r²SCAN+rVV10": 327.5, "r²SCAN": 258.9, "PBEsol": 228.8, "LDA": 301.9, "one-shot HSE06": 211.5, "HSE06": 215.0}}, "r²SCAN+rVV10_stress": {"about": "The film's stress beyond its crystal's, as the mean of its two faces. It's positive where a face would shrink, and x is along the cell's first axis.", "surface_stress_N_per_m": {"xx": 1.64, "yy": -1.53, "xy": 0.06}}, "levels_eV": {"the_top's_vacuum_over_the_bottom's": {"r²SCAN+rVV10": 0.0, "r²SCAN": 0.0, "PBEsol": 0.0, "LDA": 0.0, "HSE06": 0.0}, "about_the_edges": "Against the vacuum beside each face. The film's own edges are its last filled and first empty levels, wherever in the film they lie. The crystal's edges are those of the bulk, placed by the mean potential at the middle layers' cations, so they leave out surface states and confinement.", "the_film's_own_edges": {"r²SCAN+rVV10": {"top": {"ionisation_energy": 7.89, "electron_affinity": 5.33}, "bottom": {"ionisation_energy": 7.89, "electron_affinity": 5.33}, "gap": 2.56}, "one-shot HSE06": {"top": {"ionisation_energy": 8.58, "electron_affinity": 4.42}, "bottom": {"ionisation_energy": 8.58, "electron_affinity": 4.42}, "gap": 4.17}, "HSE06": {"top": {"ionisation_energy": 8.65, "electron_affinity": 4.9}, "bottom": {"ionisation_energy": 8.65, "electron_affinity": 4.9}, "gap": 3.75}}, "the_crystal's_edges": {"r²SCAN+rVV10": {"top": {"ionisation_energy": 7.69, "electron_affinity": 5.48}, "bottom": {"ionisation_energy": 7.68, "electron_affinity": 5.48}, "gap": 2.2}, "one-shot HSE06": {"top": {"ionisation_energy": 8.37, "electron_affinity": 4.56}, "bottom": {"ionisation_energy": 8.37, "electron_affinity": 4.56}, "gap": 3.81}, "HSE06": {"top": {"ionisation_energy": 8.44, "electron_affinity": 5.06}, "bottom": {"ionisation_energy": 8.44, "electron_affinity": 5.06}, "gap": 3.38}}}, "r²SCAN+rVV10_structure": {"about": "Coordinations are Hoppe's effective ones, with their weighted bond lengths. An anion's charge is Bader's, with its hydrogens'. A face's anions are those down to 1.2 Å under its outer layer of cations.", "space_group_within_0.05_A": "Pmn2_1", "its_cut_leaves_two_like_faces": true, "the_crystal": {"coordination": 6.0, "bond_A": 1.954, "bader_charge_e": 2.37, "anions": ["4 O on 3 cations at 1.95 Å, -1.18 e"]}, "layers_of_cations_from_the_top": {"coordination": [4.5, 5.7, 5.8, 5.8, 5.7, 4.5], "bond_A": [1.882, 1.938, 1.948, 1.948, 1.938, 1.882], "bader_charge_e": [2.27, 2.35, 2.36, 2.36, 2.35, 2.27]}, "spacings_between_them_A": [2.238, 2.338, 2.267, 2.338, 2.238], "their_changes_from_the_crystal's_percent": [-2.3, 2.0, -1.1, 2.0, -2.3], "each_face's_anions_and_any_foreign_ones_inside": {"top": ["1 O on 2 cations at 1.84 Å, -1.06 e", "1 O on 3 cations at 1.99 Å, -1.20 e"], "bottom": ["1 O on 2 cations at 1.84 Å, -1.06 e", "1 O on 3 cations at 1.99 Å, -1.20 e"]}, "cell_A": [[2.951, 0.0, 0.0], [0.0, 4.584, 0.0], [0.0, 0.0, 27.4]], "fractional_positions": {"O": "0.0004 0.3551 0.7438; 0.0006 0.7263 0.6797; 0.5004 0.2060 0.6578; 0.5005 0.7990 0.5941; 0.0006 0.3011 0.5742; 0.0008 0.6961 0.5096; 0.5008 0.1961 0.4904; 0.5006 0.8010 0.4258; 0.0005 0.2988 0.4058; 0.0003 0.7058 0.3422; 0.5005 0.2261 0.3202; 0.5003 0.8547 0.2562", "Ti": "0.5004 0.4651 0.7084; 0.0004 0.9749 0.6267; 0.5001 0.4779 0.5414; 0.9999 0.9779 0.4586; 0.5004 0.4748 0.3733; 0.0002 0.9648 0.2916"}}, "run_times": ["a crystal's r²SCAN+rVV10 relaxation in VASP, with steps from PET-MAD (6 atoms): 218 s on 8 vCPUs (AMD EPYC).", "a search of the faces with the learned potential PET-MAD, 2 runs (18 atoms): 155 to 382 s each on 16 vCPUs (AMD EPYC, Intel Xeon).", "a film's r²SCAN+rVV10 relaxation in VASP, with steps from PET-MAD (18 atoms): 491 s on 8 vCPUs (Intel Xeon).", "a film's single points in VASP, in r²SCAN+rVV10, r²SCAN, PBEsol and the LDA, with Bader's charges by critic2 (18 atoms): 339 s on 8 vCPUs (AMD EPYC).", "a film's one-shot HSE06 single point in VASP, after one in r²SCAN+rVV10 (18 atoms): 301 s on 16 vCPUs (AMD EPYC).", "a film's HSE06 single point in VASP, after one in r²SCAN+rVV10 (18 atoms): 3,705 s on 32 vCPUs (AMD EPYC).", "a crystal's single points in VASP, in r²SCAN+rVV10, r²SCAN, PBEsol and the LDA, with Bader's charges by critic2, 2 runs (6 atoms): 78 to 170 s each on 8 vCPUs (AMD EPYC, Intel Xeon).", "a crystal's one-shot HSE06 single point in VASP, after one in r²SCAN+rVV10, 2 runs (6 atoms): 182 to 351 s each on 8 vCPUs (AMD EPYC).", "a crystal's HSE06 single point in VASP, after one in r²SCAN+rVV10 (6 atoms): 1,736 s on 16 vCPUs (AMD EPYC).", "a crystal's HSE06 single point in VASP, after one in r²SCAN+rVV10 (6 atoms): 2,179 s on 32 vCPUs (AMD EPYC)."]}